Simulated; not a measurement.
{"series": "A free film of non-polar orthorhombic (Pbcn) Hf0.5Zr0.5O2 with (011) faces, 8 layers of cations thick, at its crystal's own lattice, with n × (H2O taken up) on each face of the cell", "what_changes": "the number n", "about": "These values are gathered from the members' own records, and the series may have further members that aren't given here. A pair of members is compared in the methods that have both. The methods disagree on it if two put it in opposite orders, each by more than any stated margin, and it's otherwise too close to tell if one is within that margin. Signs are counted likewise. A percentage is null where the mean size is within the margin. Agreement between methods doesn't show that they're right.", "quantities": [{"quantity": "the mean surface energy of its two faces, against free H2O at 0 K, in J/m²", "methods_and_checks": ["Single points, in VASP unless another code is named, on r²SCAN+rVV10 structures that the learned potential PET-MAD searched, at 0 K with static nuclei. One-shot HSE06 is HSE06's energy and levels on r²SCAN+rVV10's orbitals, without self-consistency. r²SCAN+rVV10's adsorption energies of water, with no vibrations, against 10 heats measured on oxides' powders: 39% off on average (our mark is 25%), and 10 are too large in size; the changes between them are 59% off (mark 50%), and 26 of 33 go the right way. This missed our marks. r²SCAN+rVV10's adsorption energies of water and ammonia, with no vibrations, against 6 from thermal desorption off single faces of TiO2 and MgO: 24% off on average (our mark is 25%), and 5 are too large in size; the changes between them are 40% off (mark 50%), and 6 of 6 go the right way. This met our marks. r²SCAN+rVV10's surface energies with water, against 7 measured on powders: 62% off on average (our mark is 25%), and 0 are too large in size; the changes between them are 92% off (mark 50%), and 13 of 17 go the right way. This missed our marks. A search with twice the effort, from another seed, found a lower form, by over 0.02 J/m², in 3 of 34 films with an ending or moved ions that keep their phase. The largest gain was 0.09 J/m², or 8% of their mean surface energy. The records give the forms so found, but a film with no such start may have missed as much."], "members": [{"member": "n = 2", "note": "A film that we count as having left this phase is 0.22 J/m² lower in r²SCAN+rVV10. Any faces with which it leaves its phase are passed over, so its faces needn't be those that it has at other thicknesses.", "r²SCAN+rVV10": 0.439, "r²SCAN": 0.347, "PBEsol": 0.305, "LDA": 0.208, "one-shot HSE06": 0.372}, {"member": "n = 3", "note": "The bare film that its change counts from lies on another cut of the crystal, so that change includes rearranging the film from one cut to the other.", "r²SCAN+rVV10": -0.158, "r²SCAN": -0.197, "PBEsol": -0.26, "LDA": -0.54, "one-shot HSE06": -0.089}], "agreement": {"margin": 0.02, "all methods": {"on_each_member's_sign": {"agree": 2, "disagree": 0}, "on_each_pair's_order": {"agree": 1, "disagree": 0}}, "r²SCAN against r²SCAN+rVV10": {"on_each_member's_sign": {"agree": 2, "disagree": 0}, "on_each_pair's_order": {"agree": 1, "disagree": 0}, "mean_difference": -0.0655, "mean_absolute_difference_as_percent_of_the_mean_size": 21.9, "mean_absolute_difference_in_changes_between_members_as_percent_of_their_mean_size": 8.9}, "PBEsol against r²SCAN+rVV10": {"on_each_member's_sign": {"agree": 2, "disagree": 0}, "on_each_pair's_order": {"agree": 1, "disagree": 0}, "mean_difference": -0.118, "mean_absolute_difference_as_percent_of_the_mean_size": 39.5, "mean_absolute_difference_in_changes_between_members_as_percent_of_their_mean_size": 5.4}, "LDA against r²SCAN+rVV10": {"on_each_member's_sign": {"agree": 2, "disagree": 0}, "on_each_pair's_order": {"agree": 1, "disagree": 0}, "mean_difference": -0.306, "mean_absolute_difference_as_percent_of_the_mean_size": 102.7, "mean_absolute_difference_in_changes_between_members_as_percent_of_their_mean_size": 25.3}, "one-shot HSE06 against r²SCAN+rVV10": {"on_each_member's_sign": {"agree": 2, "disagree": 0}, "on_each_pair's_order": {"agree": 1, "disagree": 0}, "mean_difference": 0.001, "mean_absolute_difference_as_percent_of_the_mean_size": 22.8, "mean_absolute_difference_in_changes_between_members_as_percent_of_their_mean_size": 22.8}}}, {"quantity": "the film's energy over the compound's usual crystal, against free H2O at 0 K, in meV per cation", "methods_and_checks": ["Single points, in VASP unless another code is named, on r²SCAN+rVV10 structures that the learned potential PET-MAD searched, at 0 K with static nuclei. One-shot HSE06 is HSE06's energy and levels on r²SCAN+rVV10's orbitals, without self-consistency. r²SCAN+rVV10's adsorption energies of water, with no vibrations, against 10 heats measured on oxides' powders: 39% off on average (our mark is 25%), and 10 are too large in size; the changes between them are 59% off (mark 50%), and 26 of 33 go the right way. This missed our marks. r²SCAN+rVV10's adsorption energies of water and ammonia, with no vibrations, against 6 from thermal desorption off single faces of TiO2 and MgO: 24% off on average (our mark is 25%), and 5 are too large in size; the changes between them are 40% off (mark 50%), and 6 of 6 go the right way. This met our marks. r²SCAN+rVV10's surface energies with water, against 7 measured on powders: 62% off on average (our mark is 25%), and 0 are too large in size; the changes between them are 92% off (mark 50%), and 13 of 17 go the right way. This missed our marks. A search with twice the effort, from another seed, found a lower form, by over 0.02 J/m², in 3 of 34 films with an ending or moved ions that keep their phase. The largest gain was 0.09 J/m², or 8% of their mean surface energy. The records give the forms so found, but a film with no such start may have missed as much."], "members": [{"member": "n = 2", "note": "A film that we count as having left this phase is 0.22 J/m² lower in r²SCAN+rVV10. Any faces with which it leaves its phase are passed over, so its faces needn't be those that it has at other thicknesses.", "r²SCAN+rVV10": 262.8, "r²SCAN": 210.8, "PBEsol": 237.0, "LDA": 256.3, "one-shot HSE06": 193.1}, {"member": "n = 3", "note": "The bare film that its change counts from lies on another cut of the crystal, so that change includes rearranging the film from one cut to the other.", "r²SCAN+rVV10": 84.8, "r²SCAN": 48.8, "PBEsol": 68.6, "LDA": 33.4, "one-shot HSE06": 55.5}], "agreement": {"margin": 3.0, "all methods": {"on_each_member's_sign": {"agree": 2, "disagree": 0}, "on_each_pair's_order": {"agree": 1, "disagree": 0}}, "r²SCAN against r²SCAN+rVV10": {"on_each_member's_sign": {"agree": 2, "disagree": 0}, "on_each_pair's_order": {"agree": 1, "disagree": 0}, "mean_difference": -44.0, "mean_absolute_difference_as_percent_of_the_mean_size": 25.3, "mean_absolute_difference_in_changes_between_members_as_percent_of_their_mean_size": 9.0}, "PBEsol against r²SCAN+rVV10": {"on_each_member's_sign": {"agree": 2, "disagree": 0}, "on_each_pair's_order": {"agree": 1, "disagree": 0}, "mean_difference": -21.0, "mean_absolute_difference_as_percent_of_the_mean_size": 12.1, "mean_absolute_difference_in_changes_between_members_as_percent_of_their_mean_size": 5.4}, "LDA against r²SCAN+rVV10": {"on_each_member's_sign": {"agree": 2, "disagree": 0}, "on_each_pair's_order": {"agree": 1, "disagree": 0}, "mean_difference": -28.9, "mean_absolute_difference_as_percent_of_the_mean_size": 16.7, "mean_absolute_difference_in_changes_between_members_as_percent_of_their_mean_size": 25.2}, "one-shot HSE06 against r²SCAN+rVV10": {"on_each_member's_sign": {"agree": 2, "disagree": 0}, "on_each_pair's_order": {"agree": 1, "disagree": 0}, "mean_difference": -49.5, "mean_absolute_difference_as_percent_of_the_mean_size": 28.5, "mean_absolute_difference_in_changes_between_members_as_percent_of_their_mean_size": 22.7}}}, {"quantity": "the film's gap, in eV", "methods_and_checks": ["Single points, in VASP unless another code is named, on r²SCAN+rVV10 structures that the learned potential PET-MAD searched, at 0 K with static nuclei. One-shot HSE06 is HSE06's energy and levels on r²SCAN+rVV10's orbitals, without self-consistency. The crystals' ionisation energies in HSE06, one-shot or self-consistent, against 9 from photoemission on oxides and GaN: 7% off on average (our mark is 10%), and 3 are too large in size; the changes between them are 71% off (mark 50%), and 24 of 27 go the right way. This missed our marks. A search with twice the effort, from another seed, found a lower form, by over 0.02 J/m², in 3 of 34 films with an ending or moved ions that keep their phase. The largest gain was 0.09 J/m², or 8% of their mean surface energy. The records give the forms so found, but a film with no such start may have missed as much. With hydrogen on the faces, the levels depend on which of several nearly tied arrangements is lowest. In 33 of our first 94 watered films with several forms, those within 0.1 eV of each other differed by over 0.5 eV in the vacuum's step, and by up to 1.9 eV, or 30% of an ionisation energy. One-shot gaps are wider than self-consistent ones by 10% in TiO2, 32% in CeO2, and within 5% of them in our other compounds that had both."], "members": [{"member": "n = 2", "note": "A film that we count as having left this phase is 0.22 J/m² lower in r²SCAN+rVV10. Any faces with which it leaves its phase are passed over, so its faces needn't be those that it has at other thicknesses.", "r²SCAN+rVV10": 5.19, "one-shot HSE06": 6.43}, {"member": "n = 3", "note": "The bare film that its change counts from lies on another cut of the crystal, so that change includes rearranging the film from one cut to the other.", "r²SCAN+rVV10": 4.83, "one-shot HSE06": 6.09}], "agreement": {"margin": 0.05, "one-shot HSE06 against r²SCAN+rVV10": {"on_each_member's_sign": {"agree": 2, "disagree": 0}, "on_each_pair's_order": {"agree": 1, "disagree": 0}, "mean_difference": 1.25, "mean_absolute_difference_as_percent_of_the_mean_size": 25.0, "mean_absolute_difference_in_changes_between_members_as_percent_of_their_mean_size": 5.6}}}, {"quantity": "the crystal's ionisation energy through the film's faces, as their mean, in eV", "methods_and_checks": ["Single points, in VASP unless another code is named, on r²SCAN+rVV10 structures that the learned potential PET-MAD searched, at 0 K with static nuclei. One-shot HSE06 is HSE06's energy and levels on r²SCAN+rVV10's orbitals, without self-consistency. The crystals' ionisation energies in HSE06, one-shot or self-consistent, against 9 from photoemission on oxides and GaN: 7% off on average (our mark is 10%), and 3 are too large in size; the changes between them are 71% off (mark 50%), and 24 of 27 go the right way. This missed our marks. A search with twice the effort, from another seed, found a lower form, by over 0.02 J/m², in 3 of 34 films with an ending or moved ions that keep their phase. The largest gain was 0.09 J/m², or 8% of their mean surface energy. The records give the forms so found, but a film with no such start may have missed as much. With hydrogen on the faces, the levels depend on which of several nearly tied arrangements is lowest. In 33 of our first 94 watered films with several forms, those within 0.1 eV of each other differed by over 0.5 eV in the vacuum's step, and by up to 1.9 eV, or 30% of an ionisation energy. One-shot gaps are wider than self-consistent ones by 10% in TiO2, 32% in CeO2, and within 5% of them in our other compounds that had both."], "members": [{"member": "n = 2", "note": "A film that we count as having left this phase is 0.22 J/m² lower in r²SCAN+rVV10. Any faces with which it leaves its phase are passed over, so its faces needn't be those that it has at other thicknesses.", "r²SCAN+rVV10": 7.28, "one-shot HSE06": 8.04}, {"member": "n = 3", "note": "The bare film that its change counts from lies on another cut of the crystal, so that change includes rearranging the film from one cut to the other.", "r²SCAN+rVV10": 7.42, "one-shot HSE06": 8.18}], "agreement": {"margin": 0.05, "one-shot HSE06 against r²SCAN+rVV10": {"on_each_member's_sign": {"agree": 2, "disagree": 0}, "on_each_pair's_order": {"agree": 1, "disagree": 0}, "mean_difference": 0.76, "mean_absolute_difference_as_percent_of_the_mean_size": 10.3, "mean_absolute_difference_in_changes_between_members_as_percent_of_their_mean_size": 0.0}}}, {"quantity": "the energy of the change from the bare film, against free H2O at 0 K, in eV for each (H2O taken up)", "methods_and_checks": ["Single points, in VASP unless another code is named, on r²SCAN+rVV10 structures that the learned potential PET-MAD searched, at 0 K with static nuclei. One-shot HSE06 is HSE06's energy and levels on r²SCAN+rVV10's orbitals, without self-consistency. r²SCAN+rVV10's adsorption energies of water, with no vibrations, against 10 heats measured on oxides' powders: 39% off on average (our mark is 25%), and 10 are too large in size; the changes between them are 59% off (mark 50%), and 26 of 33 go the right way. This missed our marks. r²SCAN+rVV10's adsorption energies of water and ammonia, with no vibrations, against 6 from thermal desorption off single faces of TiO2 and MgO: 24% off on average (our mark is 25%), and 5 are too large in size; the changes between them are 40% off (mark 50%), and 6 of 6 go the right way. This met our marks. r²SCAN+rVV10's surface energies with water, against 7 measured on powders: 62% off on average (our mark is 25%), and 0 are too large in size; the changes between them are 92% off (mark 50%), and 13 of 17 go the right way. This missed our marks. A search with twice the effort, from another seed, found a lower form, by over 0.02 J/m², in 3 of 34 films with an ending or moved ions that keep their phase. The largest gain was 0.09 J/m², or 8% of their mean surface energy. The records give the forms so found, but a film with no such start may have missed as much."], "members": [{"member": "n = 2", "note": "A film that we count as having left this phase is 0.22 J/m² lower in r²SCAN+rVV10. Any faces with which it leaves its phase are passed over, so its faces needn't be those that it has at other thicknesses.", "r²SCAN+rVV10": -1.793, "r²SCAN": -1.653, "PBEsol": -1.525, "LDA": -1.866, "one-shot HSE06": -1.467}, {"member": "n = 3", "note": "The bare film that its change counts from lies on another cut of the crystal, so that change includes rearranging the film from one cut to the other.", "r²SCAN+rVV10": -1.67, "r²SCAN": -1.534, "PBEsol": -1.466, "LDA": -1.838, "one-shot HSE06": -1.345}], "agreement": {"margin": 0.03, "all methods": {"on_each_member's_sign": {"agree": 2, "disagree": 0}, "on_each_pair's_order": {"agree": 0, "disagree": 0, "too_close_to_tell": 1}}, "r²SCAN against r²SCAN+rVV10": {"on_each_member's_sign": {"agree": 2, "disagree": 0}, "on_each_pair's_order": {"agree": 1, "disagree": 0}, "mean_difference": 0.138, "mean_absolute_difference_as_percent_of_the_mean_size": 8.0, "mean_absolute_difference_in_changes_between_members_as_percent_of_their_mean_size": 3.3}, "PBEsol against r²SCAN+rVV10": {"on_each_member's_sign": {"agree": 2, "disagree": 0}, "on_each_pair's_order": {"agree": 1, "disagree": 0}, "mean_difference": 0.236, "mean_absolute_difference_as_percent_of_the_mean_size": 13.6, "mean_absolute_difference_in_changes_between_members_as_percent_of_their_mean_size": 52.0}, "LDA against r²SCAN+rVV10": {"on_each_member's_sign": {"agree": 2, "disagree": 0}, "on_each_pair's_order": {"agree": 0, "disagree": 0, "too_close_to_tell": 1}, "mean_difference": -0.121, "mean_absolute_difference_as_percent_of_the_mean_size": 7.0, "mean_absolute_difference_in_changes_between_members_as_percent_of_their_mean_size": 77.2}, "one-shot HSE06 against r²SCAN+rVV10": {"on_each_member's_sign": {"agree": 2, "disagree": 0}, "on_each_pair's_order": {"agree": 1, "disagree": 0}, "mean_difference": 0.325, "mean_absolute_difference_as_percent_of_the_mean_size": 18.8, "mean_absolute_difference_in_changes_between_members_as_percent_of_their_mean_size": 0.8}}}, {"quantity": "the mean surface stress, in N/m", "methods_and_checks": ["Single points, in VASP unless another code is named, on r²SCAN+rVV10 structures that the learned potential PET-MAD searched, at 0 K with static nuclei. One-shot HSE06 is HSE06's energy and levels on r²SCAN+rVV10's orbitals, without self-consistency. It hasn't been checked against measurements. A search with twice the effort, from another seed, found a lower form, by over 0.02 J/m², in 3 of 34 films with an ending or moved ions that keep their phase. The largest gain was 0.09 J/m², or 8% of their mean surface energy. The records give the forms so found, but a film with no such start may have missed as much."], "members": [{"member": "n = 2", "note": "A film that we count as having left this phase is 0.22 J/m² lower in r²SCAN+rVV10. Any faces with which it leaves its phase are passed over, so its faces needn't be those that it has at other thicknesses.", "r²SCAN+rVV10": 0.22}, {"member": "n = 3", "note": "The bare film that its change counts from lies on another cut of the crystal, so that change includes rearranging the film from one cut to the other.", "r²SCAN+rVV10": 0.77}]}]}